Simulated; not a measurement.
{"formula": "Cu2RhSeS2", "space_group": "C2/m", "property": "Bader charges", "method": {"name": "r²SCAN, with Bader's analysis of the density", "program": "our DFT code", "known_error": "In our tests on over 100 crystals, our DFT code's and VASP's mean charges of an element differed by 0.01 e in the median, and by about 0.3 e at most, in perchlorates, where our DFT code's match a calculation with all the electrons."}, "notes": ["Sites are numbered by element in the order of the structure's list, and are given only where an element's atoms differ by 0.05 e or more.", "A Bader charge is not an oxidation state: in a salt it's usually smaller, and in an alloy it also counts how the atoms share the space.", "Our own script averages the atoms' charges, and gives any maximum of the density on a bond between two like atoms of a non-metal or metalloid to those atoms.", "Electrons between the atoms, as in an electride, count as an atom's unless the density has a maximum there."], "values": {"mean_charges_e": {"Cu": 0.53, "Rh": 0.48, "Se": -0.39, "S": -0.57}, "charges_of_unlike_sites_e": {"Cu1": 0.62, "Cu2": 0.44, "S1": -0.51, "S2": -0.63}, "mean_basin_volumes_Å3": {"Cu": 13.2, "Rh": 14.5, "Se": 20.4, "S": 23.2}}, "structure": {"cell": {"a": 17.841, "b": 3.628, "c": 6.683, "beta": 94.7}, "sites": [["Cu", "4i", 0.0318, 0, 0.1814], ["Cu", "4i", 0.2993, 0, 0.5405], ["Rh", "4i", 0.3436, 0, 0.9504], ["Se", "4i", 0.2455, 0, 0.2067], ["S", "4i", 0.0938, 0, 0.8817], ["S", "4i", 0.4183, 0, 0.6646]], "relaxed_in": "r²SCAN", "starting_structure": "a calculated one from the Open Quantum Materials Database"}, "ground_state": {"method": "r²SCAN", "program": "our DFT code", "energy_above_hull_meV_per_atom": 109, "magnetic_order": "none"}, "run_times": {"this_property": ["Our DFT code, r²SCAN single point with Bader charges (12 atoms, 450 k-points): 16 s on 16 vCPUs (AMD EPYC)."]}}